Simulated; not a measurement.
{"series": "Monolayers with W on the site of a cation", "what_changes": "the host", "about": "These values are gathered from the members' own records, and the series may have further members that aren't given here. A pair of members is compared in the methods that have both. The methods disagree on it if two put it in opposite orders, each by more than any stated margin, and it's otherwise too close to tell if one is within that margin. Signs are counted likewise. A percentage is null where the mean size is within the margin. Agreement between methods doesn't show that they're right.", "quantities": [{"quantity": "the neutral defect's formation energy, with every element from its own phase, in eV", "methods_and_checks": ["Plane-wave DFT, of single defects or pairs in free-standing monolayers, in cells of 72 to 252 sites at Γ, with no spin–orbit coupling. Each charge's lowest shape and spin was searched for, and charged cells are corrected to a lone defect. HSE06, r²SCAN+rVV10 and rev-vdW-DF2 are relaxed on their own lattices. The screened hybrid, whose exact exchange follows the sheet's screening, is a single point on HSE06's structure. X_Y is X on a site of Y, v a vacancy, ad an adatom and i an interstitial. The levels missed their lab check, by about 15% of the gap against 12 that were measured on substrates, and ordered those no better than chance. HSE06's type of doping was right in 24 of 26 cases. No formation energy was checked against a measurement."], "members": [{"member": "W_Mo in MoS₂", "HSE06": 0.16, "r²SCAN+rVV10": 0.21, "rev-vdW-DF2": 0.17}, {"member": "W_Mo in MoSe₂", "HSE06": 0.35, "r²SCAN+rVV10": 0.41, "rev-vdW-DF2": 0.35}, {"member": "W_Mo in MoTe₂", "HSE06": 0.6, "r²SCAN+rVV10": 0.66, "rev-vdW-DF2": 0.58}, {"member": "W_B in h-BN", "note": "The defect bends or strains the whole cell, so its energies depend on the cell's size, and a substrate would change them.", "HSE06": 7.85, "r²SCAN+rVV10": 7.91, "rev-vdW-DF2": 7.97}, {"member": "W_In in InSe", "HSE06": 3.83, "r²SCAN+rVV10": 3.97, "rev-vdW-DF2": 3.86}, {"member": "W_Hf in HfS₂", "HSE06": 4.49, "r²SCAN+rVV10": 4.55, "rev-vdW-DF2": 4.23}, {"member": "W_Zr in ZrS₂", "HSE06": 4.5, "r²SCAN+rVV10": 4.57, "rev-vdW-DF2": 4.19}, {"member": "W_Hf in HfSe₂", "HSE06": 4.37, "r²SCAN+rVV10": 4.41, "rev-vdW-DF2": 4.06}, {"member": "W_Zr in ZrSe₂", "HSE06": 4.44, "r²SCAN+rVV10": 4.51, "rev-vdW-DF2": 4.08}, {"member": "W_Pt in PtSe₂", "note": "Its reservoir is a metal that HSE06 suits poorly.", "HSE06": 1.47, "r²SCAN+rVV10": 1.29, "rev-vdW-DF2": 1.43}, {"member": "W_Pt in PtS₂", "note": "Its reservoir is a metal that HSE06 suits poorly.", "HSE06": 0.88, "r²SCAN+rVV10": 0.72, "rev-vdW-DF2": 0.84}, {"member": "W_Sn in SnS₂", "HSE06": 0.31, "r²SCAN+rVV10": 0.48, "rev-vdW-DF2": 0.25}, {"member": "W_Sn in SnSe₂", "HSE06": 0.66, "r²SCAN+rVV10": 0.8, "rev-vdW-DF2": 0.45}, {"member": "W_Pd in PdSe₂", "note": "Its reservoir is a metal that HSE06 suits poorly. The defect bends or strains the whole cell, so its energies depend on the cell's size, and a substrate would change them.", "HSE06": 3.22, "r²SCAN+rVV10": 2.47, "rev-vdW-DF2": 2.29}, {"member": "W_Ga in GaSe", "HSE06": 4.01, "r²SCAN+rVV10": 4.1, "rev-vdW-DF2": 4.1}, {"member": "W_Ga in GaS", "HSE06": 3.79, "r²SCAN+rVV10": 3.89, "rev-vdW-DF2": 3.86}, {"member": "W_Mo in MoSi₂N₄", "HSE06": -0.12, "r²SCAN+rVV10": -0.09, "rev-vdW-DF2": -0.1}, {"member": "W_Si in WSi₂N₄", "HSE06": 5.29, "r²SCAN+rVV10": 5.3, "rev-vdW-DF2": 5.13}, {"member": "W_Mo in MoSSe", "HSE06": 0.25, "r²SCAN+rVV10": 0.31, "rev-vdW-DF2": 0.26}, {"member": "W_Zr in ZrNCl", "HSE06": 5.47, "r²SCAN+rVV10": 5.46, "rev-vdW-DF2": 5.05}, {"member": "W_Ti in TiS₃", "note": "The defect overlaps its images, so this value depends on the cell's size. In r²SCAN+rVV10 it moves by +0.15 eV from Γ to the zone's boundary.", "HSE06": 2.98, "r²SCAN+rVV10": 2.88, "rev-vdW-DF2": 2.45}], "agreement": {"margin": 0.1, "all methods": {"on_each_member's_sign": {"agree": 20, "disagree": 0, "too_close_to_tell": 1}, "on_each_pair's_order": {"agree": 191, "disagree": 2, "too_close_to_tell": 17}}, "r²SCAN+rVV10 against HSE06": {"on_each_member's_sign": {"agree": 20, "disagree": 0, "too_close_to_tell": 1}, "on_each_pair's_order": {"agree": 197, "disagree": 1, "too_close_to_tell": 12}, "mean_difference": 0.000476, "mean_absolute_difference_as_percent_of_the_mean_size": 4.1, "mean_absolute_difference_in_changes_between_members_as_percent_of_their_mean_size": 6.3}, "rev-vdW-DF2 against HSE06": {"on_each_member's_sign": {"agree": 20, "disagree": 0, "too_close_to_tell": 1}, "on_each_pair's_order": {"agree": 193, "disagree": 1, "too_close_to_tell": 16}, "mean_difference": -0.157, "mean_absolute_difference_as_percent_of_the_mean_size": 6.8, "mean_absolute_difference_in_changes_between_members_as_percent_of_their_mean_size": 10.5}}}, {"quantity": "the (+1/0) level, in eV above the middle of each method's own gap", "methods_and_checks": ["Plane-wave DFT, of single defects or pairs in free-standing monolayers, in cells of 72 to 252 sites at Γ, with no spin–orbit coupling. Each charge's lowest shape and spin was searched for, and charged cells are corrected to a lone defect. HSE06, r²SCAN+rVV10 and rev-vdW-DF2 are relaxed on their own lattices. The screened hybrid, whose exact exchange follows the sheet's screening, is a single point on HSE06's structure. X_Y is X on a site of Y, v a vacancy, ad an adatom and i an interstitial. The levels missed their lab check, by about 15% of the gap against 12 that were measured on substrates, and ordered those no better than chance. HSE06's type of doping was right in 24 of 26 cases. No formation energy was checked against a measurement."], "members": [{"member": "W_Mo in MoS₂", "note": "No such level was found in or near the gap."}, {"member": "W_Mo in MoSe₂", "note": "No such level was found in or near the gap."}, {"member": "W_Mo in MoTe₂", "note": "No such level was found in or near the gap."}, {"member": "W_B in h-BN", "note": "HSE06's gap is 5.67 eV.", "HSE06": -1.46, "screened hybrid": -1.35, "r²SCAN+rVV10": -1.65, "rev-vdW-DF2": -1.3}, {"member": "W_In in InSe", "note": "HSE06's gap is 2.27 eV.", "HSE06": 0.03, "screened hybrid": 0.01, "r²SCAN+rVV10": 0.02, "rev-vdW-DF2": 0.24}, {"member": "W_Hf in HfS₂", "note": "HSE06's gap is 2.18 eV.", "HSE06": -0.31, "screened hybrid": -0.34, "r²SCAN+rVV10": -0.27, "rev-vdW-DF2": -0.18}, {"member": "W_Zr in ZrS₂", "note": "HSE06's gap is 2.05 eV.", "HSE06": -0.09, "screened hybrid": -0.11, "r²SCAN+rVV10": -0.05, "rev-vdW-DF2": 0.0}, {"member": "W_Hf in HfSe₂", "note": "HSE06's gap is 1.36 eV.", "HSE06": -0.52, "screened hybrid": -0.53, "r²SCAN+rVV10": -0.46, "rev-vdW-DF2": -0.27}, {"member": "W_Zr in ZrSe₂", "note": "HSE06's gap is 1.21 eV.", "HSE06": -0.32, "screened hybrid": -0.32, "r²SCAN+rVV10": -0.26, "rev-vdW-DF2": -0.15}, {"member": "W_Pt in PtSe₂", "note": "HSE06's gap is 1.98 eV.", "HSE06": -0.32, "screened hybrid": -0.24, "r²SCAN+rVV10": -0.2, "rev-vdW-DF2": -0.04}, {"member": "W_Pt in PtS₂", "note": "HSE06's gap is 2.69 eV.", "HSE06": -0.27, "screened hybrid": -0.22, "r²SCAN+rVV10": -0.17, "rev-vdW-DF2": -0.04}, {"member": "W_Sn in SnS₂", "note": "HSE06's gap is 2.52 eV.", "HSE06": -0.31, "screened hybrid": -0.37, "r²SCAN+rVV10": -0.32, "rev-vdW-DF2": -0.16}, {"member": "W_Sn in SnSe₂", "note": "HSE06's gap is 1.52 eV.", "HSE06": -0.2, "screened hybrid": -0.26, "r²SCAN+rVV10": -0.26, "rev-vdW-DF2": -0.18}, {"member": "W_Pd in PdSe₂", "note": "HSE06's gap is 2.21 eV.", "HSE06": -0.58, "screened hybrid": -0.6, "r²SCAN+rVV10": -0.67, "rev-vdW-DF2": -0.71}, {"member": "W_Ga in GaSe", "note": "HSE06's gap is 2.85 eV.", "HSE06": -0.38, "screened hybrid": -0.4, "r²SCAN+rVV10": -0.39, "rev-vdW-DF2": -0.07}, {"member": "W_Ga in GaS", "note": "HSE06's gap is 3.24 eV.", "HSE06": -0.38, "screened hybrid": -0.41, "r²SCAN+rVV10": -0.37, "rev-vdW-DF2": -0.24}, {"member": "W_Mo in MoSi₂N₄", "note": "No such level was found in or near the gap."}, {"member": "W_Si in WSi₂N₄", "note": "HSE06's gap is 2.64 eV.", "HSE06": -0.91, "screened hybrid": -0.92, "r²SCAN+rVV10": -0.91, "rev-vdW-DF2": -0.76}, {"member": "W_Mo in MoSSe", "note": "No such level was found in or near the gap."}, {"member": "W_Zr in ZrNCl", "note": "HSE06's gap is 2.89 eV.", "HSE06": 0.7, "screened hybrid": 0.66, "r²SCAN+rVV10": 0.57, "rev-vdW-DF2": 0.52}, {"member": "W_Ti in TiS₃", "note": "HSE06's gap is 1.09 eV.", "HSE06": -0.02, "screened hybrid": -0.04, "r²SCAN+rVV10": -0.11, "rev-vdW-DF2": -0.26}], "agreement": {"margin": 0.1, "all methods": {"on_each_member's_sign": {"agree": 10, "disagree": 0, "too_close_to_tell": 6}, "on_each_pair's_order": {"agree": 72, "disagree": 7, "too_close_to_tell": 41}}, "screened hybrid against HSE06": {"on_each_member's_sign": {"agree": 13, "disagree": 0, "too_close_to_tell": 3}, "on_each_pair's_order": {"agree": 94, "disagree": 0, "too_close_to_tell": 26}, "mean_difference": -0.00625, "mean_absolute_difference_as_percent_of_the_mean_size": 8.5, "mean_absolute_difference_in_changes_between_members_as_percent_of_their_mean_size": 10.3}, "r²SCAN+rVV10 against HSE06": {"on_each_member's_sign": {"agree": 13, "disagree": 0, "too_close_to_tell": 3}, "on_each_pair's_order": {"agree": 88, "disagree": 0, "too_close_to_tell": 32}, "mean_difference": -0.01, "mean_absolute_difference_as_percent_of_the_mean_size": 15.0, "mean_absolute_difference_in_changes_between_members_as_percent_of_their_mean_size": 20.6}, "rev-vdW-DF2 against HSE06": {"on_each_member's_sign": {"agree": 10, "disagree": 0, "too_close_to_tell": 6}, "on_each_pair's_order": {"agree": 74, "disagree": 6, "too_close_to_tell": 40}, "mean_difference": 0.109, "mean_absolute_difference_as_percent_of_the_mean_size": 41.8, "mean_absolute_difference_in_changes_between_members_as_percent_of_their_mean_size": 37.9}}}, {"quantity": "the (0/-1) level, in eV above the middle of each method's own gap", "methods_and_checks": ["Plane-wave DFT, of single defects or pairs in free-standing monolayers, in cells of 72 to 252 sites at Γ, with no spin–orbit coupling. Each charge's lowest shape and spin was searched for, and charged cells are corrected to a lone defect. HSE06, r²SCAN+rVV10 and rev-vdW-DF2 are relaxed on their own lattices. The screened hybrid, whose exact exchange follows the sheet's screening, is a single point on HSE06's structure. X_Y is X on a site of Y, v a vacancy, ad an adatom and i an interstitial. The levels missed their lab check, by about 15% of the gap against 12 that were measured on substrates, and ordered those no better than chance. HSE06's type of doping was right in 24 of 26 cases. No formation energy was checked against a measurement."], "members": [{"member": "W_Mo in MoS₂", "note": "No such level was found in or near the gap."}, {"member": "W_Mo in MoSe₂", "note": "No such level was found in or near the gap."}, {"member": "W_Mo in MoTe₂", "note": "No such level was found in or near the gap."}, {"member": "W_B in h-BN", "note": "HSE06's gap is 5.67 eV.", "HSE06": 2.27, "screened hybrid": 2.43, "r²SCAN+rVV10": 1.96, "rev-vdW-DF2": 2.13}, {"member": "W_In in InSe", "note": "HSE06's gap is 2.27 eV.", "HSE06": 1.13, "screened hybrid": 1.22, "r²SCAN+rVV10": 0.93, "rev-vdW-DF2": 0.78}, {"member": "W_Hf in HfS₂", "note": "HSE06's gap is 2.18 eV.", "HSE06": 0.35, "screened hybrid": 0.31, "r²SCAN+rVV10": 0.3, "rev-vdW-DF2": 0.29}, {"member": "W_Zr in ZrS₂", "note": "HSE06's gap is 2.05 eV.", "HSE06": 0.45, "screened hybrid": 0.42, "r²SCAN+rVV10": 0.42, "rev-vdW-DF2": 0.39}, {"member": "W_Hf in HfSe₂", "note": "HSE06's gap is 1.36 eV.", "HSE06": -0.02, "screened hybrid": -0.05, "r²SCAN+rVV10": -0.02, "rev-vdW-DF2": 0.0}, {"member": "W_Zr in ZrSe₂", "note": "HSE06's gap is 1.21 eV.", "HSE06": 0.07, "screened hybrid": 0.06, "r²SCAN+rVV10": 0.09, "rev-vdW-DF2": 0.1}, {"member": "W_Pt in PtSe₂", "note": "HSE06's gap is 1.98 eV.", "HSE06": 0.53, "screened hybrid": 0.6, "r²SCAN+rVV10": 0.61, "rev-vdW-DF2": 0.72}, {"member": "W_Pt in PtS₂", "note": "HSE06's gap is 2.69 eV.", "HSE06": 0.8, "screened hybrid": 0.8, "r²SCAN+rVV10": 0.82, "rev-vdW-DF2": 0.87}, {"member": "W_Sn in SnS₂", "note": "HSE06's gap is 2.52 eV.", "HSE06": 0.68, "screened hybrid": 0.68, "r²SCAN+rVV10": 0.7, "rev-vdW-DF2": 0.79}, {"member": "W_Sn in SnSe₂", "note": "HSE06's gap is 1.52 eV.", "HSE06": 0.43, "screened hybrid": 0.44, "r²SCAN+rVV10": 0.48, "rev-vdW-DF2": 0.69}, {"member": "W_Pd in PdSe₂", "note": "HSE06's gap is 2.21 eV.", "HSE06": 0.85, "screened hybrid": 0.77, "r²SCAN+rVV10": 0.7, "rev-vdW-DF2": 0.67}, {"member": "W_Ga in GaSe", "note": "HSE06's gap is 2.85 eV. At the charge -1, r²SCAN+rVV10 has another shape or spin than HSE06, and rev-vdW-DF2 starts from that.", "HSE06": 0.79, "screened hybrid": 0.8, "r²SCAN+rVV10": 0.64, "rev-vdW-DF2": 0.55}, {"member": "W_Ga in GaS", "note": "HSE06's gap is 3.24 eV. At the charge -1, r²SCAN+rVV10 has another shape or spin than HSE06, and rev-vdW-DF2 starts from that.", "HSE06": 0.88, "screened hybrid": 0.89, "r²SCAN+rVV10": 0.8, "rev-vdW-DF2": 0.53}, {"member": "W_Mo in MoSi₂N₄", "note": "No such level was found in or near the gap."}, {"member": "W_Si in WSi₂N₄", "note": "HSE06's gap is 2.64 eV.", "HSE06": 0.82, "screened hybrid": 0.83, "r²SCAN+rVV10": 0.75, "rev-vdW-DF2": 0.79}, {"member": "W_Mo in MoSSe", "note": "No such level was found in or near the gap."}, {"member": "W_Zr in ZrNCl", "note": "No such level was found in or near the gap."}, {"member": "W_Ti in TiS₃", "note": "No such level was found in or near the gap."}], "agreement": {"margin": 0.1, "all methods": {"on_each_member's_sign": {"agree": 12, "disagree": 0, "too_close_to_tell": 2}, "on_each_pair's_order": {"agree": 55, "disagree": 8, "too_close_to_tell": 28}}, "screened hybrid against HSE06": {"on_each_member's_sign": {"agree": 12, "disagree": 0, "too_close_to_tell": 2}, "on_each_pair's_order": {"agree": 73, "disagree": 0, "too_close_to_tell": 18}, "mean_difference": 0.0121, "mean_absolute_difference_as_percent_of_the_mean_size": 5.5, "mean_absolute_difference_in_changes_between_members_as_percent_of_their_mean_size": 11.3}, "r²SCAN+rVV10 against HSE06": {"on_each_member's_sign": {"agree": 12, "disagree": 0, "too_close_to_tell": 2}, "on_each_pair's_order": {"agree": 68, "disagree": 0, "too_close_to_tell": 23}, "mean_difference": -0.0607, "mean_absolute_difference_as_percent_of_the_mean_size": 12.2, "mean_absolute_difference_in_changes_between_members_as_percent_of_their_mean_size": 21.7}, "rev-vdW-DF2 against HSE06": {"on_each_member's_sign": {"agree": 12, "disagree": 0, "too_close_to_tell": 2}, "on_each_pair's_order": {"agree": 55, "disagree": 7, "too_close_to_tell": 29}, "mean_difference": -0.0521, "mean_absolute_difference_as_percent_of_the_mean_size": 20.8, "mean_absolute_difference_in_changes_between_members_as_percent_of_their_mean_size": 38.3}}}]}